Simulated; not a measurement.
{"formula": "NaCrU2O8", "space_group": "Cmmm", "property": "relaxed structure and formation energy", "method": {"name": "r²SCAN+U (U = 1 eV on Cr and 1 eV on uranium)", "program": "dft", "known_error": "On oxides and halides of Ce and uranium in our tests, it missed measured formation enthalpies by 0.04 eV per atom on average."}, "notes": ["A learned potential took the relaxation's first steps, and DFT finished it. No distortion of lower symmetry was looked for, except any that an order of spins or orbitals brings, so the crystal may be unstable against one.", "The values with spin–orbit coupling rest on a further run, with no atom moved and the spins started along c. All the others leave it out.", "The hull is built from a list of measured and predicted phases of these elements, in the same method. Most of those were relaxed by a learned potential and then loosely by DFT, which in a few left the potential's cell as it was.", "The energies of the metals with a U, and of O₂, F₂ and Cl₂, each have a shift that is fitted to measured formation enthalpies.", "A label such as O1 counts that element's sites, in the structure's order.", "The formation energy is relative to bcc Na, Cr's fitted energy, uranium's fitted energy and O₂'s fitted energy.", "Our list of phases has no other structure of this formula, so none was compared.", "Uranium has no stable isotope, so this crystal is radioactive.", "The formation energy isn't corrected for spin–orbit coupling.", "In our tests on oxides, the gap in r²SCAN with a U missed measured ones by 0.5 eV on average, and was about as often too wide as too narrow.", "With spin–orbit coupling a gap in r²SCAN+U is usually too narrow, so it needn't be nearer the real one than the gap without.", "r²SCAN+U can choose the wrong magnetic order, or give one to a crystal that really has none."], "caution": "Some of these results are doubtful; see the notes after them.", "values": {"formation_energy_eV_per_atom": -2.845, "energy_above_hull_meV_per_atom": 71, "band_gap_eV": 1.79, "gap_is_direct": true, "least_direct_gap_eV": 1.79, "density_g_per_cm3": 7.32, "volume_Å3_per_atom": 12.84, "magnetic_order": "ferromagnetic", "kind_of_order_is_decided_in_this_method": false, "net_moment_μB_per_formula_unit": 3.0, "band_gap_with_spin_orbit_eV": 1.51, "dimensions_of_bonding": 3, "is_polar": false, "nearest_neighbours_Å": {"U–O": 1.96, "Cr–O": 2.01, "Na–O": 2.17}, "neighbours": {"Na": "6 O (2 at 2.17 and 4 at 2.37 Å) [NaO₆ octahedron, angles 68 to 112°]", "Cr": "6 O (2 at 2.01 and 4 at 2.02 Å) [CrO₆ octahedron, angles 83 to 97°]", "U": "6 O (2 at 1.96, 2 at 2.13 and 2 at 2.20 Å) [UO₆ octahedron, uneven bonds, angles 69 to 107°]", "O1": "2 U at 2.13 Å and 1 Na at 2.17 Å", "O2": "1 Cr at 2.01 Å and 2 U at 2.20 Å", "O3": "1 U at 1.96 Å, 1 Cr at 2.02 Å and 1 Na at 2.37 Å"}, "shortest_distances_of_other_pairs_Å": {"U–U": 3.45, "Na–Cr": 3.48, "Cr–U": 3.71, "Na–U": 3.72}, "lowest_mixture_of_other_formulas": [{"formula": "Na2U2O7", "space_group": "C2/m", "share_of_atoms": 0.458, "formation_energy_eV_per_atom": -2.978, "structure_is_from": "the Materials Project"}, {"formula": "Cr2UO6", "space_group": "P-31m", "share_of_atoms": 0.375, "formation_energy_eV_per_atom": -2.734, "structure_is_from": "the Materials Project"}, {"formula": "UO3", "space_group": "I4/mmm", "share_of_atoms": 0.167, "formation_energy_eV_per_atom": -3.15, "structure_is_from": "our own calculations"}], "energy_above_that_mixture_meV_per_atom": 71}, "structure": {"cell": {"a": 6.563, "b": 6.755, "c": 6.951}, "sites": [["Na", "2a", 0, 0, 0], ["Cr", "2d", 0, 0, 0.5], ["U", "4l", 0, 0.5, 0.2518], ["O", "4i", 0, 0.3209, 0], ["O", "4j", 0, 0.2978, 0.5], ["O", "8o", 0.2031, 0, 0.2822]], "relaxed_in": "r²SCAN+U (U = 1 eV on Cr and 1 eV on uranium)", "before_relaxation": {"source": "a calculated one from the Alexandria database", "space_group": "Cmmm", "cell": {"a": 6.672, "b": 6.864, "c": 6.984}, "sites": [["Na", "2a", 0, 0, 0], ["Cr", "2d", 0, 0, 0.5], ["U", "4l", 0, 0.5, 0.2517], ["O", "4i", 0, 0.3233, 0], ["O", "4j", 0, 0.301, 0.5], ["O", "8o", 0.2051, 0, 0.2819]]}}, "notes_on_the_results": {"notes": ["Through its 6 O, Na shares edges with 2 Cr, and corners with 8 U. Through its 6 O, Cr shares edges with 2 Na, and corners with 8 U. Through its 6 O, U shares edges with 2 U, and corners with 4 Na and 4 Cr.", "The magnetic order is undecided, since the lowest states are too close to rank with confidence.", "The gap depends on the order: in r²SCAN+U and on the same k-points, another state, with opposed spins and no net moment, has a gap that is 0.06 eV wider.", "Occupations of the d and f shells' natural orbitals, out of 1 for each spin, with U = 1 eV on Cr and 1 eV on uranium: Cr, majority 0.97 × 3, 0.30, 0.29 and minority 0.23, 0.22, 0.08 × 3; U, majority 0.36, 0.27, 0.22, 0.17, 0.12, 0.11, 0.03 and minority 0.36, 0.26, 0.21, 0.15, 0.12, 0.10, 0.03.", "The band gap is direct, at the zone-boundary point k = (0, 1, 0). Both edges of the gap belong to the majority spin. The conduction bands are as low at a point near k = (0.5, 0, 0), to within 0.01 eV. Here k is in the reciprocal axes of the conventional cell."]}, "run_times": {"relaxation_and_ground_state": ["The learned potential PET-OMat, first guess at the structure, which DFT may not use (12 atoms): 12 s on 4 vCPUs (AMD EPYC).", "r²SCAN+U single point, 10 runs: from 15 s (12 atoms, 72 k-points, light settings) to 80 s (12 atoms, 256 k-points, spin-polarised) on 4 vCPUs (Intel Xeon), summing to 7.3 min.", "r²SCAN+U single point, 2 runs (spin-polarised): 22 s (24 atoms, 128 k-points) and 56 s (48 atoms, 16 k-points, light settings) on 16 vCPUs.", "r²SCAN+U relaxation (12 atoms, 72 k-points, spin-polarised, 8 steps): 32 s on 16 vCPUs (Intel Xeon).", "r²SCAN+U single point with band energies, 2 runs (12 atoms, 256 k-points, spin-polarised): 16 s (bands at 91 k-points) and 28 s (bands at 12 k-points) on 16 vCPUs.", "r²SCAN+U single point with band energies (12 atoms, 36 k-points, bands at 18 k-points, spin-polarised): 29 s on 4 vCPUs (Intel Xeon).", "r²SCAN+U+SOC single point with band energies, 2 runs (12 atoms, 36 k-points): 72 s (bands at 18 k-points) and 3.5 min (with a search for the band edges over many further k-points) on 16 vCPUs (Intel Xeon).", "Together these used 2.5 vCPU-hours."]}}